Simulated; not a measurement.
{"formula": "MoIr2Ge3", "space_group": "Pmc2_1", "property": "orbital make-up of the electronic states", "method": {"name": "r²SCAN, with Löwdin's projections of the states", "program": "our DFT code", "known_error": "In our tests on 61 crystals, our DFT code and VASP agreed within 0.05 eV on a centre and 1 point on a share nine times in ten, but another choice of orbitals often changes a share by 10 to 60% of itself, and typically moves a centre by 0.1 eV, or by 0.3 for an early metal's d and 0.7 for a metal's p."}, "notes": ["Our DFT code projects the states on free atoms' orbitals, made orthogonal by Löwdin's method, and our own script averages over energy, so counts and shares are approximate.", "A shell's centre is the mean energy of the middle 80% of its filled states, over all its element's atoms, and its marks are the means around their 10% and 90% points. Its count includes its share of the bonds, so a formally empty shell has one too.", "Energies are from the Fermi level, and states are counted down to −12 eV, or −17 for Mo 4d, Ge 4s and Ge 4p. A shell may have gaps between its marks, so its centre is a mean and needn't be a level. Weight in a distant band can pull a mark far out, and the centre too.", "Densities of states are of both spins, and are converged to about 5%, except beside narrow peaks and in dips. Those at the Fermi level are averaged over about 0.1 eV, so beside a steep edge they take in its tail.", "The rest of the states lies in shells that aren't named, such as most elements' outer s, or in no orbital, as between the atoms. Most metals' empty p shells aren't projected on, so their neighbours' counts and shares take in part of that weight.", "These states are calculated without spin–orbit coupling, which would split Ir 5d."], "values": {"filled_shells": {"Mo 4d": {"electrons_per_atom": 5.5, "centre_eV": -2.27, "lower_mark_eV": -6.1, "upper_mark_eV": -0.3}, "Ir 5d": {"electrons_per_atom": 8.1, "centre_eV": -2.93, "lower_mark_eV": -5.7, "upper_mark_eV": -0.7}, "Ge 4s": {"electrons_per_atom": 1.4, "centre_eV": -9.13, "lower_mark_eV": -11.1, "upper_mark_eV": -4.1}, "Ge 4p": {"electrons_per_atom": 2.6, "centre_eV": -3.86, "lower_mark_eV": -7.4, "upper_mark_eV": -1.1}}, "states_at_the_fermi_level_per_eV_per_atom": 0.76, "mean_states_per_eV_per_atom_in_ranges_from_the_fermi_level": {"−1.5 to 0 eV": 0.79, "−0.3 to 0 eV": 0.86, "0 to 0.3 eV": 0.48, "0 to 1.5 eV": 0.31}, "shares_at_the_fermi_level_percent": {"Ir 5d": 43, "Mo 4d": 35, "Ge 4p": 16, "Ge 4s": 2, "the rest": 4}, "states_at_the_fermi_level_per_eV_per_atom_of_its_element": {"Mo 4d": 1.61, "Ir 5d": 0.98, "Ge 4s": 0.027, "Ge 4p": 0.24}}, "structure": {"cell": {"a": 3.61, "b": 9.414, "c": 5.537}, "sites": [["Mo", "2a", 0, 0.1, 0], ["Ir", "2a", 0, 0.2123, 0.4909], ["Ir", "2b", 0.5, 0.4736, 0.4934], ["Ge", "2a", 0, 0.3871, 0.8112], ["Ge", "2b", 0.5, 0.0706, 0.6673], ["Ge", "2b", 0.5, 0.2793, 0.184]], "relaxed_in": "r²SCAN", "starting_structure": "a calculated one from the Alexandria database"}, "ground_state": {"method": "r²SCAN", "program": "our DFT code", "energy_above_hull_meV_per_atom": 99, "magnetic_order": "none"}, "notes_on_the_results": {"notes": ["Within 1.5 eV of the Fermi level the density of states, per eV and atom and averaged over about 0.1 eV, is highest (0.95) at −1.10 eV. Within 1.5 eV of the Fermi level it is lowest (0.22) at +0.70 eV."]}, "run_times": {"this_property": ["Our DFT code, r²SCAN single point with density of states (12 atoms, 280 k-points, 1,512-point k-mesh for the density of states): 44 s on 16 vCPUs (AMD EPYC)."]}}